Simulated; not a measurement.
{"formula": "CdP2", "space_group": "I4_122", "property": "point defect", "of": {"defect": "P vacancy"}, "method": {"name": "DD-RSH-CAM supercell at one k-point, with the atoms held where r²SCAN left them after a search in PBEsol, and corrected for its size", "program": "VASP 6.6.1, with our DFT code for the band gap and the permittivities, and pydefect 0.10.1 for the correction"}, "notes": ["Charges from +3 to −1 were calculated, in a supercell of 48 atoms whose images lie 11.0 Å apart. There, at one mean-value k-point, away from Γ, VASP relaxed 14 defect structures with PBEsol, and then, with r²SCAN, the best at each charge that the defect held. A relaxation stops, often at its first step in the second functional, once it is predicted to gain under 4 meV more in the first or 8 meV in the second, and that gain is counted. One that runs out of steps may have up to 50 meV left. The size correction (after Kumagai and Oba) uses a static permittivity of 12.7 to 14.9 by axis."], "caution": "Some of these results are doubtful; see the notes after them.", "values": {"host_band_gap_eV": 1.45, "stable_charges": [1, -1], "further_charges_may_be_stable": true, "transition_levels": [{"charges": "+1/-1", "above_valence_band_eV": 1.37, "below_conduction_band_eV": 0.08}]}, "structure": {"cell": {"a": 7.75, "c": 4.481}, "sites": [["Cd", "4a", 0, 0, 0], ["P", "8f", 0.4234, 0.25, 0.125]], "relaxed_in": "r²SCAN", "starting_structure": "a calculated one from the Alexandria database"}, "ground_state": {"method": "r²SCAN", "program": "our DFT code", "energy_above_hull_meV_per_atom": 20, "magnetic_order": "none"}, "notes_on_the_results": {"notes": ["VASP then ran DD-RSH-CAM on three of the defect's structures and on the perfect cell, with the atoms held. Those are the states that were stable in r²SCAN or might become so, and the hybrid hasn't tested any other charge. The valence-band top is the perfect cell's highest level, moved by r²SCAN's step from its k-point to the true top, and the gap of 1.4 eV is DD-RSH-CAM's by our DFT code. DD-RSH-CAM's share of exact exchange falls from 100% at short range to 10% at long range, which is the inverse of the crystal's electronic permittivity, and is half way between at 0.4 Å.", "As the Fermi level rises through the gap, the defect's charge goes from +1 to −1. (+1/−1) lies 1.37 eV above the valence-band top and 0.08 eV below the conduction-band bottom. It takes more than one electron at once, but there the charge 0 lies 0.05 eV higher by a hydrogen-like estimate, so near that a negative U isn't shown.", "Counting from the valence-band top, the study from r²SCAN's energies, in HSE06's gap of 1.4 eV, has (+1/−1) at 1.26 eV. That puts (+1/−1) 0.11 eV below HSE06's conduction-band bottom.", "At a charge of +1, its 2 nearest P (at first 2.21 Å away) move about 0.5 Å inwards, and its 2 nearest Cd (at first 2.63 Å away) move about 0.4 Å outwards, and two P have formed a bond of 2.29 Å. At a charge of −1, its 2 nearest P (at first 2.21 Å away) move by up to 0.1 Å outwards and 0.1 Å inwards, and its 2 nearest Cd (at first 2.63 Å away) move by up to 0.2 Å outwards and 0.3 Å inwards.", "The level (+1/−1) lies so near the conduction-band bottom that the charge −1 may not be stable.", "The remaining notes are on the crystal's structure and ground state.", "The crystal lies 20 meV per atom above another structure of this formula, one from the Materials Project in space group P4_12_12.", "At its size, the gap in r²SCAN is typically 20 to 40% too narrow, by our tests, and can be under half the real one."], "on_the_method": {"known_error": "This sort of defect wasn't checked systematically, but donors' levels deeper than 0.1 eV were 0.4 eV from measured ones on average, and anion vacancies' 0.2 eV."}}, "run_times": {"this_property": ["Our DFT code, r²SCAN DFPT permittivity and Born charges with their ground state (6 atoms, 108 k-points, 9×9×9 k-mesh for the density and further k-points of its own for the field's response): 62 s on 4 vCPUs (AMD EPYC).", "Our DFT code, RPA@r²SCAN dielectric matrix at one q-point with its ground state (6 atoms, 3 k-points, 1,208 empty bands, 150 eV screening cutoff): 15 s on 16 vCPUs (AMD EPYC).", "Our DFT code, DD-RSH-CAM single point (6 atoms, 6×6×6 k-mesh): 45 s on 16 vCPUs (AMD EPYC).", "Our DFT code, DD-RSH-CAM's screened stand-in single point with band energies (6 atoms, 6×6×6 k-mesh, bands at 1 k-point): 61 s on 16 vCPUs (AMD EPYC).", "Our DFT code, r²SCAN single point (6 atoms, 81 k-points): 5 s on 4 vCPUs (AMD EPYC).", "Our DFT code, HSE06 single point with band energies (6 atoms, 6×6×6 k-mesh, bands at 1 k-point): 45 s on 16 vCPUs (AMD EPYC).", "Our DFT code, r²SCAN single point with band energies (6 atoms, 192 k-points, bands at 4 k-points): 8 s on 4 vCPUs (AMD EPYC).", "Our DFT code, r²SCAN DFPT Γ-point phonons, permittivity and Born charges with their ground state (6 atoms, 108 k-points, 9×9×9 k-mesh for the density and further k-points of its own for the field's response): 92 s on 4 vCPUs (AMD EPYC).", "pydefect, finite-size charge corrections, 15 runs: 2 to 3 s each on 4 vCPUs, summing to 38 s.", "Its runs, timed or not, include those on the perfect crystal, and the semilocal search for the defect's structures."]}}